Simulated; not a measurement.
{"formula": "Mg2GeSe4", "space_group": "Pnma", "property": "relaxed structure and ground state", "method": {"name": "HSEsol", "program": "dft", "in_general": "The crystal is relaxed with density functional theory in a plane-wave PAW code, using HSEsol, a hybrid of PBEsol with a quarter of exact exchange at short range, with spin. DFT starts from a learned potential's guess (PET-MAD or PET-OMat) where that lies near the starting structure, and from the starting structure too where the guess goes far. A few collinear magnetic orders are tried wherever a moment survives, and the relaxation keeps the starting symmetry unless such an order lowers it. All this is at 0 K, for perfectly ordered crystals, without zero-point energy, spin–orbit coupling, a Hubbard U or long-range dispersion forces. Here r²SCAN relaxes each crystal first and searches its magnetic orders. HSEsol then relaxes it again on a coarser k-mesh, and its energy is corrected to the usual mesh by the change that r²SCAN shows between the two. In HSE06, where we tested it, that leaves an error of about 2 meV per atom in an insulator, and up to 20 in a metal. Where both functionals give a crystal no moments and a gap of over 0.15 eV, and r²SCAN shows that the coarser mesh displaces its structure, that is corrected in the same way.", "caveats": ["HSEsol keeps HSE06's screening length, which HSE06's authors chose partly by its agreement with 13 solids' measured band gaps, and this crystal may have been among them."]}, "values": {"volume_Å3_per_atom": 23.4, "density_g_per_cm3": 4.43, "formation_energy_eV_per_atom": -0.978, "band_gap_eV": 2.4, "least_direct_gap_eV": 2.54, "magnetic_order": "none"}, "structure": {"cell": {"a": 13.386, "b": 7.79, "c": 6.284}, "sites": [["Mg", "4a", 0, 0, 0], ["Mg", "4c", 0.2309, 0.25, 0.4961], ["Ge", "4c", 0.4113, 0.25, 0.9106], ["Se", "4c", 0.0709, 0.25, 0.7478], ["Se", "4c", 0.4069, 0.25, 0.2791], ["Se", "8d", 0.1685, 0.5158, 0.2448]], "relaxed_in": "HSEsol", "starting_structure": "a calculated one from the Materials Project", "before_relaxation": {"space_group": "Pnma", "cell": {"a": 13.5, "b": 7.854, "c": 6.338}, "sites": [["Mg", "4a", 0, 0, 0], ["Mg", "4c", 0.2308, 0.25, 0.4973], ["Ge", "4c", 0.4114, 0.25, 0.9104], ["Se", "4c", 0.0708, 0.25, 0.7481], ["Se", "4c", 0.4071, 0.25, 0.2784], ["Se", "8d", 0.1681, 0.5156, 0.245]]}}, "notes_on_the_results": {"notes": ["Relaxed Mg₂GeSe₄: space group Pnma, 28 atoms in the primitive cell, 23.40 Å³ per atom, 4.43 g/cm³", "Neighbours: Mg1 has 6 Se (2 at 2.68, 2 at 2.70 and 2 at 2.73 Å) [MgSe₆ octahedron, angles 83 to 97°]. Mg2 has 6 Se at 2.66 to 2.75 Å [MgSe₆ octahedron, angles 82 to 98°]. Ge has 4 Se (1 at 2.32 and 3 at 2.36 Å) [GeSe₄ tetrahedron, angles 101 to 116°]. Se1 has 1 Ge at 2.36 Å and 3 Mg (1 at 2.66 and 2 at 2.68 Å). Se2 has 1 Ge at 2.32 Å and 3 Mg (2 at 2.70 and 1 at 2.72 Å). Se3 has 1 Ge at 2.36 Å and 3 Mg (2 at 2.73 and 1 at 2.75 Å). The shortest Mg–Ge distance is 3.44 Å and Mg–Mg 3.90 Å.", "Formation energy: −0.978 eV per atom, from hcp Mg (space group P6_3/mmc), Ge (space group Fd-3m) and trigonal Se (space group P3_121).", "Magnetism: no moments.", "r²SCAN had relaxed the crystal to 24.02 Å³ per atom.", "Band gap (HSEsol): 2.40 eV, indirect, from Γ to a point near k = (0, 0, 0.33). The least direct gap is 2.54 eV, at a point near k = (0, 0, 0.3). On this structure r²SCAN's gap is 1.93 eV, and its least direct gap is 2.08 eV. Here k is in the reciprocal axes of the conventional cell."]}, "run_times": {"this_calculation": ["The learned potential PET-MAD, first guess at the structure, which DFT may not use (28 atoms): 11 s on 4 vCPUs (Intel Xeon).", "r²SCAN single point, 2 runs (28 atoms): 9 s (8 k-points) and 48 s (18 k-points, spin-polarised) on 4 vCPUs (AMD EPYC).", "r²SCAN single point, 2 runs (28 atoms, 72 k-points): 11 to 17 s each on 16 vCPUs.", "r²SCAN relaxation (28 atoms, 18 k-points, 4 steps): 14 s on 16 vCPUs (Intel Xeon).", "HSEsol relaxation (28 atoms, 8 k-points, 5 steps): 16 min on 16 vCPUs (Intel Xeon).", "r²SCAN single point with band energies, 2 runs (28 atoms, 18 k-points): 16 s (bands at 23 k-points) and 27 s (bands at 37 k-points) on 16 vCPUs.", "HSEsol single point with band energies (28 atoms, 18 k-points, bands at 1 k-point): 4.0 min on 32 vCPUs (Intel Xeon).", "Together these used 7.0 vCPU-hours."]}}